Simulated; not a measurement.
{"formula": "CoSb2F8", "space_group": "C2/m", "property": "relaxed structure and formation energy", "method": {"name": "r²SCAN+U+rVV10 (U = 2.3 eV on Co)", "program": "dft", "known_error": "On oxides and halides with a U in our tests, it missed measured formation enthalpies by 0.03 eV per atom and volumes by 2% on average; but in 131 F-rich crystals, r²SCAN+rVV10, mostly without a U, made every volume smaller than the measured one, by 6% on average. Its competing phases and elements may have used any of our builds. Put on one zero, their energies agreed within 0.13 meV per atom in nine of ten, but about one magnetic run in fifty ended in another state."}, "notes": ["A learned potential took the relaxation's first steps, and DFT finished it. No distortion of lower symmetry was looked for, except any that an order of spins or orbitals brings, so the crystal may be unstable against one.", "The values with spin–orbit coupling rest on a further run, with no atom moved and the spins started along c. All the others leave it out.", "The hull is built from a list of measured and predicted phases of these elements, in the same method. Most of those were relaxed by a learned potential and then loosely by DFT, which in a few left the potential's cell as it was.", "The energies of the metals with a U, and of O₂, F₂ and Cl₂, each have a shift that is fitted to measured formation enthalpies.", "In our tests on fluorides of Cr and Co, the method favoured the metal's higher valence by about 0.2 eV per metal atom, which bears on the energy above the hull.", "A label such as F1 counts that element's sites, in the structure's order.", "The formation energy is relative to Co's fitted energy, rhombohedral Sb and F₂'s fitted energy.", "Our list of phases has no other structure of this formula, so none was compared.", "In our tests on five chlorides and bromides, the gap in r²SCAN with a U was up to 1.5 eV too narrow. We have tested no fluoride, whose gap may be several eV too narrow.", "r²SCAN+U+rVV10 can choose the wrong magnetic order, or give one to a crystal that really has none."], "caution": "Some of these results are doubtful; see the notes after them.", "values": {"formation_energy_eV_per_atom": -2.341, "energy_above_hull_meV_per_atom": 108, "band_gap_eV": 3.66, "gap_is_direct": true, "least_direct_gap_eV": 3.66, "density_g_per_cm3": 4.13, "volume_Å3_per_atom": 16.61, "magnetic_order": "ferromagnetic", "kind_of_order_is_decided_in_this_method": false, "net_moment_μB_per_formula_unit": 3.0, "formation_energy_with_spin_orbit_eV_per_atom": -2.332, "band_gap_with_spin_orbit_eV": 3.65, "dimensions_of_bonding": 1, "is_polar": false, "nearest_neighbours_Å": {"Co–F": 1.97, "Sb–F": 1.97}, "neighbours": {"Co": "6 F (2 at 1.97 and 4 at 2.09 Å) [CoF₆ octahedron, angles 73 to 107°]", "Sb": "6 F (4 at 1.97 to 2.09 and 2 at 2.78 Å) [1 more F at 3.19 Å]", "F1": "1 Co at 1.97 Å and 1 Sb at 2.09 Å (Co–F–Sb 168°)", "F2": "3 Sb (1 at 2.08 and 2 at 2.78 Å)", "F3": "1 Sb at 1.97 Å and 1 Co at 2.09 Å (Sb–F–Co 105°)"}, "shortest_distances_of_other_pairs_Å": {"Co–Sb": 3.22, "Sb–Sb": 3.84}, "lowest_mixture_of_other_formulas": [{"formula": "SbF3", "space_group": "Ama2", "share_of_atoms": 0.727, "formation_energy_eV_per_atom": -2.488, "structure_is_from": "the Materials Project"}, {"formula": "CoF2", "space_group": "P4_2/mnm", "share_of_atoms": 0.273, "formation_energy_eV_per_atom": -2.341, "structure_is_from": "the Materials Project"}], "energy_above_that_mixture_meV_per_atom": 108}, "structure": {"cell": {"a": 14.966, "b": 5.107, "c": 4.907, "beta": 102.97}, "sites": [["Co", "2a", 0, 0, 0], ["Sb", "4i", 0.1806, 0, 0.7456], ["F", "4i", 0.0762, 0, 0.3829], ["F", "4i", 0.2449, 0, 0.169], ["F", "8j", 0.0957, 0.242, 0.8735]], "relaxed_in": "r²SCAN+U+rVV10 (U = 2.3 eV on Co)", "before_relaxation": {"source": "a calculated one from the Alexandria database", "space_group": "C2/m", "cell": {"a": 15.697, "b": 5.221, "c": 5.013, "beta": 104.7}, "sites": [["Co", "2a", 0, 0, 0], ["Sb", "4i", 0.1748, 0, 0.7583], ["F", "4i", 0.0748, 0, 0.3828], ["F", "4i", 0.2466, 0, 0.1756], ["F", "8j", 0.0936, 0.2404, 0.883]]}}, "notes_on_the_results": {"notes": ["Another state ties with parallel spins, which are shown by convention.", "The lowest orders that were compared lie within 1 meV per magnetic atom of each other, so in this method the crystal would order only below about 10 K, if at all, unless other pairs of spins couple more strongly.", "Through its 6 F, Co shares edges with 2 Sb, and corners with 2 Sb. Through its 6 F, Sb shares edges with 1 Co and 2 Sb, and corners with 1 Co and 2 Sb (Sb–F–Sb 133°).", "The strongest bonds, judged by their lengths, form chains, and the shortest contact between those is F–F at 2.63 Å.", "The magnetic order is undecided, since the lowest states are too close to rank with confidence.", "The gap depends on the order: in r²SCAN+U+rVV10 and on the same k-points, another state, with opposed spins and no net moment, has a gap that is 0.15 eV wider.", "Occupations of the d shells' natural orbitals, out of 1 for each spin, with U = 2.3 eV on Co: Co, majority 1.00 × 3, 0.99 × 2 and minority 1.00, 0.99, 0.10, 0.07, 0.03.", "The electrons with a U may settle in several states, and this is the lowest that a search found in this cell.", "The band gap is direct, at a point near k = (0.99, 0.41, −0.5). Both edges of the gap belong to the minority spin. Here k is in the reciprocal axes of the conventional cell."]}, "run_times": {"relaxation_and_ground_state": ["The learned potential PET-OMat, first guess at the structure, which DFT may not use (11 atoms): 9 s on 4 vCPUs (Intel Xeon).", "r²SCAN+U+rVV10 single point, 10 runs (11 atoms): from 7 s (60 k-points, light settings) to 14 s (60 k-points, spin-polarised, light settings) on 4 vCPUs (AMD EPYC), summing to 1.9 min.", "r²SCAN+U+rVV10 single point, 5 runs (22 atoms, 30 k-points, spin-polarised, light settings): 7 to 11 s each on 16 vCPUs (AMD EPYC), summing to 43 s.", "r²SCAN+U+rVV10 search for the lowest filling of the orbitals, 2 runs (11 atoms, 15 k-points, spin-polarised, light settings): 13 s to 1.9 min each on 4 vCPUs (AMD EPYC).", "r²SCAN+U+rVV10 relaxation, 4 runs (spin-polarised): from 13 s (11 atoms, 224 k-points, 2 steps) to 27 s (22 atoms, 144 k-points, 2 steps) on 16 vCPUs (AMD EPYC), summing to 84 s.", "r²SCAN+U+rVV10 single point with band energies, 4 runs (11 atoms, 288 k-points, spin-polarised): from 12 s (bands at 28 k-points) to 19 s (bands at 126 k-points) on 16 vCPUs (AMD EPYC), summing to 58 s.", "r²SCAN+U+rVV10 single point with band energies (11 atoms, 32 k-points, bands at 19 k-points, spin-polarised): 12 s on 4 vCPUs (AMD EPYC).", "r²SCAN+U+rVV10+SOC single point with band energies (11 atoms, 32 k-points, bands at 19 k-points): 12 s on 16 vCPUs (AMD EPYC).", "Together these used 70 vCPU-minutes."]}}